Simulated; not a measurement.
{"formula": "Cr2O5", "space_group": "Cmcm", "property": "magnetic ordering temperature, exchange couplings and magnons", "method": {"name": "r²SCAN linear response, with a classical Monte Carlo", "program": "The DFT code and UppASD 6.0.2"}, "notes": ["These values belong to the calculated collinear order, which may well not be the real one, and another order would have others.", "The spins are turned slightly, with all the electrons free to relax, and the energy is mapped on E = −Σ J e·e over pairs of unit vectors, so a positive J favours parallel spins.", "The magnons are from linear spin-wave theory without anisotropy.", "The response leaves out the U with which the crystal was relaxed.", "The Curie–Weiss temperature is much rougher than an ordering temperature, and can have the wrong sign where couplings compete.", "A coupling's neighbours are the number of such pairs that an atom of its first site has, on average.", "With the same couplings, quantum spins S would have mean-field and Curie–Weiss temperatures (S + 1)/S times as large as these classical ones.", "An element's sites are numbered as they come in the structure.", "The remaining notes are on the crystal's structure and ground state.", "In our tests on oxides, the gap in r²SCAN with a U missed measured ones by 0.5 eV on average, and was about as often too wide as too narrow.", "r²SCAN+U+rVV10 can choose the wrong magnetic order, or give one to a crystal that really has none."], "caution": "Some of these results are doubtful; see the notes after them.", "structure": {"cell": {"a": 3.578, "b": 9.992, "c": 10.812}, "sites": [["Cr", "8f", 0, 0.2014, 0.1006], ["O", "4c", 0, 0.2732, 0.25], ["O", "8f", 0, 0.048, 0.1157], ["O", "8f", 0, 0.2506, 0.5692]], "relaxed_in": "r²SCAN+U+rVV10 (U = 1 eV on Cr)", "starting_structure": "a calculated one from the Alexandria database"}, "values": {"neel_temperature_K": 82, "mean_field_temperature_K": 356, "curie_weiss_temperature_K": -191, "model_keeps_the_order": true, "magnon_bandwidth_meV": 215, "fastest_magnon_speed_km_per_s": 53, "slowest_magnon_speed_km_per_s": 5.0, "mean_spins_with_what_they_induce_μB": {"Cr": 0.78}, "chief_couplings": [{"pair": "Cr–Cr", "distance_Å": 2.98, "neighbours": 2, "spins": "parallel", "J_meV": 3.8}, {"pair": "Cr–Cr", "distance_Å": 3.23, "neighbours": 1, "spins": "opposed", "J_meV": -67.5}, {"pair": "Cr–Cr", "distance_Å": 3.58, "neighbours": 2, "spins": "parallel", "J_meV": 6.5}, {"pair": "Cr–Cr", "distance_Å": 4.82, "neighbours": 2, "spins": "opposed", "J_meV": -1.9}, {"pair": "Cr–Cr", "distance_Å": 5.31, "neighbours": 4, "spins": "parallel", "J_meV": 0.05}]}, "measured": ["Measured on Cr2O5 (phase not stated): Curie-Weiss temperature -140 K.", "Measured on Cr2O5 (phase not stated): Néel temperature 100 K."], "ground_state": {"method": "r²SCAN+U+rVV10", "program": "dft", "energy_above_hull_meV_per_atom": 142, "magnetic_order": "antiferromagnetic"}, "notes_on_the_results": {"notes": ["In this calculation it is an insulator. The moment on O2 (0.13 μB) counts as induced, and not as a spin. Induced moments are by Hirshfeld's partitioning.", "All of one atom's couplings add up to: Cr +92.1 meV. In such a sum each counts as positive where it favours this order. The model fades them out between 7 and 14 Å, and each sum is of the faded ones, though the chief couplings are given whole. In the model, parallel spins lie 71 meV per spin above this order, with the structure held.", "In the model this order is stable against every small turn, so no spiral, canting or other order lies lower.", "In one direction its order has next to no stiffness, since its layers or chains are hardly coupled or since couplings cancel, and a lone layer or chain of such spins never quite orders. So the Monte Carlo's figure is only an estimate: the temperature at which the order spreads across the finite sample that was simulated, or across one of its layers. Whether and where the real crystal orders would depend on its anisotropy and on quantum fluctuations, which are left out.", "The response is on a k-mesh of 96 points, with a smearing of 0.05 eV.", "For Cr, Mn, Fe and Ni, r²SCAN's couplings are usually too strong (judging by Alaei et al., arXiv:2504.15764). Classical spins order too low, which partly hides that in the temperature.", "The remaining notes are on the crystal's structure and ground state.", "The crystal's relaxation moved far from the starting structure.", "Another structure of this formula, one from the Materials Project in space group Pmmn, lies 30 meV per atom below the crystal."]}, "run_times": {"this_property": ["r²SCAN single point (14 atoms, 80 k-points, spin-polarised, light settings): 47 s on 4 vCPUs (Intel Xeon).", "r²SCAN single point with exchange couplings (14 atoms, 96 k-points, spin-polarised): 70 s on 16 vCPUs (Intel Xeon).", "UppASD, classical Heisenberg Monte Carlo temperature scan with the model's ground state and spin waves (4 spins and 470 couplings per cell, supercells of some thousands of spins): 2.0 min on 2 vCPUs (AMD EPYC).", "UppASD, classical Heisenberg Monte Carlo temperature scan with the model's ground state and spin waves, repeated with runs 16 times as long (4 spins and 470 couplings per cell, supercells of some thousands of spins): 9.9 min on 4 vCPUs (AMD EPYC).", "Together these used 65 vCPU-minutes."]}}